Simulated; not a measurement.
{"material": "amorphous SiO₂/largely crystalline HfO₂ with an oxide layer of 75% Gd and 25% Ca", "family": "dipole layers between amorphous silica and largely crystalline hafnia", "design": {"dopant": "Gd", "codopant": "Ca", "share": 25}, "added_cations_1e14_per_cm2": {"Ca": 1.81, "Gd": 5.44}, "method": "Learned potentials made this structure. NEP89 quenched the two films, and PET-MAD relaxed them, and then, with every mass set to 25 u, melted the middle of the stack at 5000 K, held it at 3200 K for 4.5 ps, cooled it to 1400 K in 9 ps and then to 100 K, and relaxed it. r²SCAN in VASP at 420 eV (PAW, Γ point, dipole correction) then relaxed it for up to 12 steps, towards 0.12 eV/Å. Atoms tagged 0 stayed where the potentials put them, and those tagged 2 moved as one body. A threshold shift is the vacuum step of a blank, which is the same stack with a layer of HfO₂, less this stack's. The learned potential is poor for open 4f shells, so it melted Y in place of Gd, and only the DFT relaxation tells the two apart. There Gd is trivalent, with its 4f electrons held in the core, so their levels are left out of the gap. Our DFT code has no PAW file of Eu, Gd or Yb with 4f in the core, so VASP calculated these cells. The undoped ones are our DFT code's.", "check_against_measurements": "This method missed its check: for six elements, differences between mean shifts were 0.32 V off, where 0.25 was allowed and predicting no change gives 0.44. That supports a large change's direction, and not its size. The other quantities are unchecked. No measured shift was compared for Ca. Measured with Gd alone, in other stacks: about −0.35 V from a cap of unknown dose, though +0.11 V without the gate's silicon overlayer (Caraveo-Frescas et al., Applied Physics Letters, 2012).", "limits": "There is no silicon channel, gate metal or fixed charge, and the layer was put at the interface by hand. The potentials have no explicit long-range electrostatics. PET-MAD's energies favour large dipoles more than r²SCAN's do, so it probably exaggerates differences between layers. The slab's free faces can set its gap. The melt's height is fixed by an assumed volume for each oxide, which the added thickness mostly repeats.", "note": "This is one small glass. Its step scatters from glass to glass by 0.6 to 1.2 V, depending on the layer, so only the mean of many is a prediction. A state's shares are of its weight inside VASP's PAW spheres, and another division would give other shares.", "zero_of_the_shifts": "The blank only adds HfO₂ to HfO₂, which should shift nothing, yet its vacuum step lies 0.26 ± 0.05 V from that of the stack with no layer, for an unknown cause. So the zero of these shifts is unsure by about that much, and those from the blank were mostly more negative than the measured ones.", "threshold_shift_of_all_cells_V": {"mean": -0.67, "standard_error": 0.079, "cells": 127, "mean_from_the_stack_with_no_layer": -0.409}, "r2SCAN": {"vacuum_step_hafnia_less_silica_eV": 0.049, "slab_gap_eV": 3.906, "highest_filled_state_shares": {"O": 0.95, "Si": 0.0, "Hf": 0.05, "Gd": 0.0, "Ca": 0.0}, "lowest_empty_state_shares": {"O": 0.22, "Si": 0.1, "Hf": 0.0, "Gd": 0.67, "Ca": 0.0}, "threshold_shift_V": -1.675, "largest_force_left_eV_per_angstrom": 0.195, "dopants": {"Ca": {"effective_coordination_number": 6.46, "oxygen_bond_angstrom": 2.407, "share_of_its_oxygens_on_Si": 0.31, "share_of_its_oxygens_on_Hf": 0.69}, "Gd": {"effective_coordination_number": 5.25, "oxygen_bond_angstrom": 2.295, "share_of_its_oxygens_on_Si": 0.57, "share_of_its_oxygens_on_Hf": 0.5}}, "Si_O_Si_bridges": 41, "oxygens_on_one_Si": 14, "O_O_bonds": 0}, "structure_from_the_learned_potentials": {"cell_angstrom": [10.5, 10.5, 29.0], "elements": "O O O Si O Si Si Si O O O O O O Si O Si Si O O O O O O Si O Si O O Si Si Si O Si O O O Si Si O O O O O O O O Si O O O Si O Si O O O O O O Si O Si O Si O Si O Si O Si O O O O O O O Hf O O O O O O Hf Hf Hf O Hf O Hf O O Hf O O O O O O O O O O Hf O O Hf O O O O Hf O Hf Hf O O O O Hf O Hf O O Hf O O O Hf Hf O O Hf Hf Hf Hf O Hf Hf O O Hf O Gd Gd O Gd O O O Gd O Gd O Gd O O O O Ca Ca", "tags": "1010001111111110011110001100010101011111001110111010111000000010011100001121121121221222111112221212112112221122111122222121122111112122222122211111111111111111111", "positions_angstrom": [[4.465, 6.567, 14.36], [4.009, 0.845, 5.686], [3.627, 1.329, 14.236], [4.506, 9.771, 5.8], [3.148, 3.468, 6.153], [2.521, 4.906, 6.749], [3.075, 4.639, 9.634], [8.611, 3.03, 9.08], [6.75, 1.304, 11.324], [9.46, 8.278, 10.197], [10.471, 5.349, 14.068], [8.95, 7.541, 12.733], [2.445, 5.762, 10.618], [8.39, 5.84, 10.788], [5.469, 0.35, 10.96], [4.399, 2.02, 8.046], [7.486, 9.611, 5.992], [3.834, 2.435, 9.521], [0.426, 2.453, 14.375], [4.075, 1.235, 10.58], [0.468, 10.384, 13.655], [7.993, 0.663, 5.85], [10.472, 0.589, 6.235], [8.596, 8.468, 5.578], [9.956, 1.092, 14.119], [6.912, 7.98, 11.034], [9.773, 7.464, 6.133], [3.448, 8.718, 5.089], [9.188, 4.302, 8.263], [4.635, 0.399, 15.147], [3.411, 1.947, 6.748], [8.464, 7.446, 11.197], [0.634, 7.739, 5.244], [0.014, 3.991, 14.946], [2.069, 1.305, 7.406], [4.894, 10.043, 12.193], [2.006, 8.162, 12.209], [8.012, 2.237, 11.765], [2.492, 7.41, 10.841], [9.084, 2.471, 10.546], [2.666, 6.396, 6.041], [0.243, 10.16, 8.631], [1.18, 4.176, 16.074], [2.314, 3.146, 9.499], [7.17, 3.722, 9.516], [9.349, 5.873, 6.061], [5.806, 9.976, 9.642], [3.782, 7.85, 15.037], [1.542, 8.02, 9.644], [8.902, 1.745, 8.129], [4.459, 3.843, 10.087], [9.834, 4.478, 6.774], [4.107, 7.714, 10.759], [7.157, 4.756, 10.776], [9.08, 3.831, 15.655], [1.863, 9.152, 6.929], [10.144, 7.732, 7.71], [6.03, 9.548, 5.219], [9.42, 3.087, 5.969], [0.948, 4.583, 6.923], [9.185, 1.55, 6.529], [3.348, 5.159, 8.107], [5.608, 7.219, 10.385], [7.209, 9.273, 7.555], [2.166, 7.961, 5.815], [7.425, 3.777, 12.106], [0.098, 8.548, 9.054], [5.837, 5.688, 10.868], [1.078, 0.036, 7.291], [4.611, 9.432, 7.398], [5.838, 8.989, 8.353], [5.655, 7.423, 8.741], [0.832, 2.153, 18.016], [3.082, 4.233, 20.074], [1.664, 4.276, 23.858], [5.935, 2.532, 18.122], [8.538, 9.588, 18.005], [4.103, 0.766, 23.908], [9.864, 0.736, 18.554], [8.293, 4.242, 19.811], [1.699, 2.529, 21.902], [6.535, 4.269, 15.27], [1.663, 0.776, 23.855], [6.915, 7.77, 23.859], [0.513, 0.818, 20.255], [5.54, 4.27, 22.385], [0.292, 4.272, 22.383], [8.208, 6.019, 23.483], [0.597, 4.259, 20.148], [7.266, 2.53, 19.726], [8.377, 7.844, 19.899], [1.865, 6.006, 19.857], [3.049, 7.77, 20.143], [4.105, 4.268, 23.909], [5.54, 0.768, 22.386], [9.353, 0.771, 23.911], [6.242, 0.48, 15.243], [1.701, 9.52, 21.901], [5.882, 9.502, 18.228], [9.356, 4.27, 23.908], [3.922, 4.399, 16.509], [0.511, 7.736, 20.191], [9.672, 2.523, 22.093], [3.041, 0.777, 20.065], [8.61, 6.205, 18.063], [8.207, 9.518, 23.484], [9.677, 9.524, 22.095], [4.424, 2.518, 22.095], [7.231, 9.526, 19.765], [3.384, 2.513, 18.312], [6.95, 6.021, 21.9], [9.675, 6.021, 22.09], [0.802, 6.293, 18.067], [4.516, 4.234, 18.643], [5.846, 7.735, 20.199], [5.646, 5.853, 15.945], [8.206, 2.52, 23.486], [4.425, 9.517, 22.093], [6.951, 9.515, 21.902], [6.915, 4.272, 23.856], [1.665, 7.769, 23.852], [4.506, 0.696, 18.638], [1.701, 6.017, 21.896], [9.819, 7.797, 18.339], [5.88, 5.907, 18.082], [4.425, 6.018, 22.093], [0.289, 0.774, 22.385], [5.825, 0.775, 20.215], [3.369, 9.484, 18.385], [5.814, 4.25, 20.208], [1.914, 9.499, 19.818], [1.883, 2.531, 19.799], [9.357, 7.769, 23.905], [8.547, 2.255, 17.987], [0.292, 7.77, 22.38], [5.543, 7.768, 22.386], [2.956, 6.018, 23.481], [2.955, 2.52, 23.484], [4.105, 7.768, 23.909], [7.333, 6.008, 19.651], [2.956, 9.517, 23.483], [6.949, 2.519, 21.903], [6.912, 0.769, 23.856], [4.491, 7.83, 18.686], [2.167, 7.677, 15.056], [2.28, 5.984, 16.521], [0.225, 7.942, 14.013], [4.096, 9.387, 14.603], [2.616, 2.487, 16.253], [3.375, 6.031, 18.444], [8.376, 0.744, 19.998], [7.01, 7.179, 15.433], [7.386, 2.41, 16.115], [4.246, 7.554, 16.584], [2.88, 10.268, 12.775], [9.044, 0.716, 15.418], [7.825, 9.172, 15.965], [8.827, 1.615, 13.007], [4.043, 0.768, 16.599], [9.735, 8.112, 15.951], [0.579, 9.564, 18.287], [8.156, 5.555, 14.113], [9.834, 4.262, 18.089]]}, "structure_after_r2SCAN": {"cell_angstrom": [10.5, 10.5, 29.0], "elements": "O O O Si O Si Si Si O O O O O O Si O Si Si O O O O O O Si O Si O O Si Si Si O Si O O O Si Si O O O O O O O O Si O O O Si O Si O O O O O O Si O Si O Si O Si O Si O Si O O O O O O O Hf O O O O O O Hf Hf Hf O Hf O Hf O O Hf O O O O O O O O O O Hf O O Hf O O O O Hf O Hf Hf O O O O Hf O Hf O O Hf O O O Hf Hf O O Hf Hf Hf Hf O Hf Hf O O Hf O Gd Gd O Gd O O O Gd O Gd O Gd O O O O Ca Ca", "tags": "1010001111111110011110001100010101011111001110111010111000000010011100001121121121221222111112221212112112221122111122222121122111112122222122211111111111111111111", "positions_angstrom": [[4.116, 6.349, 14.151], [4.009, 0.845, 5.686], [3.567, 1.156, 14.023], [4.506, 9.771, 5.8], [3.148, 3.468, 6.153], [2.521, 4.906, 6.749], [3.079, 4.608, 9.626], [8.599, 3.035, 9.07], [6.788, 1.319, 11.23], [9.45, 8.27, 10.194], [10.745, 5.244, 14.275], [8.958, 7.38, 12.675], [2.428, 5.725, 10.589], [8.347, 5.824, 10.607], [5.534, 0.348, 10.932], [4.399, 2.02, 8.046], [7.486, 9.611, 5.992], [3.838, 2.406, 9.525], [0.464, 2.319, 14.247], [4.086, 1.188, 10.563], [0.442, 10.372, 13.371], [7.993, 0.663, 5.85], [10.472, 0.589, 6.235], [8.596, 8.468, 5.578], [9.94, 1.008, 13.982], [6.902, 7.96, 11.03], [9.773, 7.464, 6.133], [3.448, 8.718, 5.089], [9.188, 4.302, 8.263], [4.582, 0.178, 14.878], [3.411, 1.947, 6.748], [8.446, 7.376, 11.157], [0.634, 7.739, 5.244], [0.042, 3.786, 14.933], [2.069, 1.305, 7.406], [4.986, 10.027, 12.153], [1.96, 8.113, 12.134], [8.014, 2.272, 11.722], [2.469, 7.367, 10.792], [9.114, 2.512, 10.528], [2.666, 6.396, 6.041], [0.243, 10.16, 8.631], [1.066, 3.813, 16.198], [2.319, 3.115, 9.492], [7.136, 3.687, 9.458], [9.349, 5.873, 6.061], [5.829, 9.988, 9.61], [3.608, 7.716, 14.839], [1.539, 7.991, 9.585], [8.902, 1.745, 8.129], [4.459, 3.813, 10.087], [9.834, 4.478, 6.774], [4.077, 7.717, 10.717], [7.117, 4.744, 10.721], [9.059, 3.64, 15.504], [1.863, 9.152, 6.929], [10.144, 7.732, 7.71], [6.03, 9.548, 5.219], [9.42, 3.087, 5.969], [0.948, 4.583, 6.923], [9.185, 1.55, 6.529], [3.348, 5.159, 8.107], [5.593, 7.213, 10.383], [7.209, 9.273, 7.555], [2.166, 7.961, 5.815], [7.384, 3.77, 12.026], [0.083, 8.542, 9.055], [5.796, 5.675, 10.826], [1.078, 0.036, 7.291], [4.611, 9.432, 7.398], [5.838, 8.989, 8.353], [5.655, 7.423, 8.741], [0.758, 1.747, 17.774], [2.95, 3.942, 19.75], [1.544, 3.96, 23.56], [5.851, 2.273, 17.83], [8.458, 9.289, 17.817], [3.983, 0.451, 23.61], [9.762, 0.424, 18.3], [8.14, 3.959, 19.548], [1.579, 2.214, 21.603], [6.556, 4.197, 15.141], [1.543, 0.46, 23.556], [6.796, 7.455, 23.561], [0.395, 0.484, 19.983], [5.42, 3.954, 22.087], [0.172, 3.957, 22.084], [8.089, 5.703, 23.184], [0.484, 3.943, 19.874], [7.154, 2.227, 19.454], [8.237, 7.51, 19.627], [1.737, 5.702, 19.554], [2.906, 7.446, 19.851], [3.986, 3.953, 23.611], [5.42, 0.452, 22.088], [9.233, 0.456, 23.612], [6.183, 0.328, 14.957], [1.581, 9.205, 21.602], [5.838, 9.204, 17.891], [9.236, 3.955, 23.61], [3.828, 4.131, 16.181], [0.375, 7.438, 19.917], [9.552, 2.208, 21.794], [2.918, 0.478, 19.787], [8.449, 5.908, 17.734], [8.087, 9.203, 23.186], [9.557, 9.208, 21.797], [4.304, 2.203, 21.797], [7.125, 9.228, 19.501], [3.311, 2.206, 18.052], [6.83, 5.706, 21.601], [9.555, 5.706, 21.791], [0.647, 6.038, 17.794], [4.388, 3.956, 18.345], [5.719, 7.44, 19.907], [5.4, 5.622, 15.662], [8.086, 2.205, 23.187], [4.305, 9.202, 21.794], [6.832, 9.2, 21.603], [6.795, 3.957, 23.557], [1.545, 7.454, 23.554], [4.389, 0.398, 18.379], [1.581, 5.702, 21.598], [9.676, 7.496, 18.108], [5.712, 5.643, 17.793], [4.306, 5.703, 21.794], [0.169, 0.459, 22.087], [5.712, 0.458, 19.918], [3.296, 9.192, 18.162], [5.669, 3.963, 19.909], [1.794, 9.191, 19.538], [1.785, 2.213, 19.52], [9.237, 7.453, 23.607], [8.457, 1.965, 17.754], [0.172, 7.454, 22.082], [5.424, 7.452, 22.087], [2.836, 5.702, 23.183], [2.835, 2.204, 23.185], [3.985, 7.452, 23.611], [7.177, 5.708, 19.36], [2.837, 9.202, 23.185], [6.829, 2.203, 21.604], [6.792, 0.454, 23.557], [4.351, 7.503, 18.423], [1.999, 7.709, 14.962], [2.075, 5.744, 16.142], [0.133, 8.135, 13.914], [4.052, 9.188, 14.318], [2.534, 2.175, 15.99], [3.222, 5.735, 18.122], [8.252, 0.448, 19.738], [6.679, 7.098, 15.285], [7.296, 2.247, 15.869], [4.113, 7.371, 16.35], [2.865, 10.238, 12.459], [9.088, 0.5, 15.261], [7.494, 9.028, 15.862], [8.777, 1.628, 12.976], [3.997, 0.439, 16.347], [9.454, 7.812, 15.726], [0.468, 9.237, 18.001], [8.405, 5.777, 14.738], [9.731, 3.965, 17.911]]}, "run_times": ["melt and quench of 2 cells with the learned potential PET-MAD, 64 runs (163 atoms): 2,271 to 5,568 s each on 4 vCPUs (AMD EPYC, Intel Xeon).", "r²SCAN relaxation in VASP, 127 runs (163 atoms): 936 to 10,244 s each on 16 vCPUs (AMD EPYC, Intel Xeon).", "HSE06 single point in VASP, 4 runs (163 atoms): 1,462 to 2,427 s each on 16 vCPUs (AMD EPYC, Intel Xeon)."]}